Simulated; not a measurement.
{"formula": "PtTe2", "space_group": "P-3m1", "property": "lattice thermal conductivity", "of": {"temperature_K": 300}, "method": {"name": "the phonons' Boltzmann equation with three-phonon, four-phonon and isotope scattering but none by electrons, and wave-like tunnelling between branches, on forces from r²SCAN+rVV10", "program": "The DFT code, phono3py 4.13 and FourPhonon 1.3, with our own scripts for the force constants", "known_error": "In our test on six metals, against the lattice's part in published calculations that have the electrons' scattering, three came within 15% and three were about 2 to 4 times too high, and four carbides and nitrides that we checked for their high values were 4 to 9 times too high."}, "notes": ["The conductivity is a mean over directions, for the perfect lattice as it is at 0 K, whether or not that survives to this temperature.", "The force constants were fitted to the forces in 96 randomly displaced supercells, without the long-range forces of Born charges, which need a gap.", "Across weak bonds the value is the least sure: in three layered crystals, other random supercells moved it by 11 to 24%, and the ratio of the best direction to the worst by up to 37%.", "The strongest bonds set the cubic forces' share, which says little of a loosely held atom.", "The carriers' medians are weighted by the heat that each mode carries, and that of the free path needn't be the product of the other two. These medians follow whichever modes still carry the heat, so more scattering can raise them.", "The carriers' speed along a direction is only its part that way, and the figures that name no direction are of the mean.", "Branches are counted from the lowest at each wavevector.", "The phonons' mesh has 5,415 wavevectors, and a listed mode's share of the heat is that of all its equivalent wavevectors together. The modes nearest Γ also stand for the longer waves that the mesh misses, so their shares, and those of the lowest frequencies, depend on the mesh.", "The grains' walls are taken to scatter every phonon.", "The heat capacity and the diffusivity too are the vibrations' alone.", "The supercells' electrons are smeared by 0.2 eV, which weakens any anomaly that comes from the Fermi surface.", "Wavevectors q are in the reciprocal axes of the conventional cell.", "The values leave out spin–orbit coupling."], "caution": "Some of these results are doubtful; see the notes after them.", "structure": {"cell": {"a": 4.041, "c": 5.301}, "sites": [["Pt", "1a", 0, 0, 0], ["Te", "2d", "1/3", "2/3", 0.2569]], "relaxed_in": "r²SCAN+rVV10", "starting_structure": "a measured one from the Crystallography Open Database"}, "values": {"conductivity_W_per_m_K": 13, "conductivity_by_axis_W_per_m_K": {"a": 18, "b": 18, "c": 3.4}, "isotopically_pure_conductivity_W_per_m_K": 14, "conductivity_in_100_nm_grains_W_per_m_K": 8.4, "lattice_thermal_diffusivity_mm2_per_s": 8.2, "isochoric_heat_capacity_MJ_per_m3_K": 1.61, "heat_carriers": {"median_free_path_nm": 45, "median_speed_km_per_s": 1.9, "median_lifetime_ps": 21, "percent_of_heat_capacity_that_carries_half_the_heat": 7.6}, "heat_carriers_along_the_best_direction": {"median_speed_km_per_s": 1.6, "median_lifetime_ps": 21, "percent_of_heat_capacity_that_carries_half_the_heat": 4.5}, "heat_carriers_along_the_worst_direction": {"median_speed_km_per_s": 0.69, "median_lifetime_ps": 29, "percent_of_heat_capacity_that_carries_half_the_heat": 2.4}, "frequency_below_which_heat_is_carried_cm-1": {"50%": 61, "90%": 101}, "percent_of_heat_by_frequency_cm-1": {"0 to 20": 7, "20 to 40": 19, "40 to 60": 22, "60 to 80": 27, "80 to 100": 14, "100 to 120": 6, "over 120": 5}, "percent_of_heat_by_branch": {"1": 28, "2": 33, "3": 31, "4": 2, "5": 4, "6": 0, "7 to 9": 1}, "modes_that_carry_the_most_heat": [{"branch": 3, "at": "q = (1/19, 0, 0)", "equivalent_wavevectors": 6, "frequency_cm-1": 20, "speed_km_per_s": 4.0, "lifetime_ps": 170, "percent_of_heat": 2.6}, {"branch": 3, "at": "q = (1/19, 0, 1/15)", "equivalent_wavevectors": 6, "frequency_cm-1": 20, "speed_km_per_s": 3.4, "lifetime_ps": 210, "percent_of_heat": 1.9}, {"branch": 3, "at": "q = (0, 1/19, 1/15)", "equivalent_wavevectors": 6, "frequency_cm-1": 24, "speed_km_per_s": 3.8, "lifetime_ps": 84, "percent_of_heat": 1.0}, {"branch": 3, "at": "q = (1/19, 1/19, 1/15)", "equivalent_wavevectors": 12, "frequency_cm-1": 36, "speed_km_per_s": 3.7, "lifetime_ps": 41, "percent_of_heat": 0.7}, {"branch": 2, "at": "q = (1/19, 1/19, 1/15)", "equivalent_wavevectors": 12, "frequency_cm-1": 22, "speed_km_per_s": 2.6, "lifetime_ps": 79, "percent_of_heat": 0.7}, {"branch": 2, "at": "q = (1/19, 1/19, 2/15)", "equivalent_wavevectors": 12, "frequency_cm-1": 23, "speed_km_per_s": 2.5, "lifetime_ps": 78, "percent_of_heat": 0.6}, {"branch": 3, "at": "q = (1/19, 1/19, 0)", "equivalent_wavevectors": 6, "frequency_cm-1": 34, "speed_km_per_s": 3.8, "lifetime_ps": 54, "percent_of_heat": 0.5}, {"branch": 2, "at": "q = (1/19, 0, 0)", "equivalent_wavevectors": 6, "frequency_cm-1": 12, "speed_km_per_s": 2.4, "lifetime_ps": 92, "percent_of_heat": 0.5}], "heat_capacity_weighted_anharmonic_linewidth_percent_of_frequency": 0.46, "cubic_forces_at_classical_thermal_displacements_percent_of_harmonic": 18, "four_phonon_percent_of_heat_carrying_phonons_scattering": 7, "tunnelling_percent_of_conductivity": 0}, "ground_state": {"method": "r²SCAN+rVV10", "program": "dft", "energy_above_hull_meV_per_atom": 0, "magnetic_order": "none"}, "notes_on_the_results": {"notes": ["Its phonons live so long that scattering by electrons, which is left out, may well dominate. So the conductivity may be several times too high, and fall too fast with temperature.", "In r²SCAN+rVV10 the crystal has no gap, or one of under 0.1 eV. Heat that electrons carry, which is most of a good metal's, is left out, and so is their scattering of phonons. In our test, InAs, InSb and black phosphorus, whose calculated gaps are under 0.1 eV, came within 13% of their measured conductivities. Cu, TiC and θ-TaN came within 15% of the lattice's part in published calculations that have that scattering, but W was 4 times as high. Al was about 2 to 3.5 times as high as published even without it.", "The conductivity would be 11% higher without four-phonon scattering, and 9% lower in the relaxation-time approximation.", "Our own correction for the longest sound waves, which phono3py's mesh samples poorly, gives 4% of the conductivity.", "A separate calculation of its harmonic spectrum, by frozen waves, found no imaginary mode at its own wavevectors."]}, "run_times": {"this_property": ["Drawing of randomly displaced supercells: 1 s on 4 vCPUs (AMD EPYC).", "r²SCAN+rVV10 single point, 100 runs: from 11 s (18 atoms, 36 k-points) to 84 s (30 atoms, 36 k-points) on 16 vCPUs, summing to 48 min.", "phono3py and FourPhonon, phonon Boltzmann transport with three-phonon scattering and randomly sampled four-phonon processes, after a fit of force constants to given forces (3 atoms, 5,415 three-phonon q-points): 5.7 min on 16 vCPUs (AMD EPYC).", "Together these used 14 vCPU-hours."]}}